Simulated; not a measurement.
{"fragment": "CH2CNHCH", "formula": "C3H4N", "face": "CoSi(100)", "about": "Part of a network of reactions for the thermal atomic layer deposition of CoSi on itself. The slab was cut from the crystal at rev-vdW-DF2's lattice (a = 4.419 Å), and is 7.5 Å thick, with its lowest 50% of atoms held and Co and Si outermost. In rev-vdW-DF2 it had the lowest surface energy, by only 1 to 3%, of 29 endings of 6 low-index faces that aren't polar, each in its smallest cell, at chemical potentials midway between those of the film's equilibria with its two neighbouring solids. In rev-vdW-DF2's tests of this slab with Cl, CO and an adatom, a finer k-mesh than the energies' moved an energy of adsorption by up to 0.008 eV (0.5%), a wider cell (where the site was the same) by 0.005 eV (0.3%), and more held layers by 0.01 eV (0.7%), where the percentages are of those energies' mean size. The clean slab has no moment in rev-vdW-DF2, but r²SCAN+rVV10 has a magnetic state that is 20 meV an atom lower, which isn't used.", "method": "Plane-wave PAW DFT. rev-vdW-DF2 made the structures and vibrations, from starts that learned potentials proposed, and r²SCAN+rVV10, optB88-vdW and RPBE are single points on those structures. optB88-vdW is close kin to rev-vdW-DF2, so their agreement shows little, and RPBE has no dispersion, so it binds large fragments too weakly. A star marks what is adsorbed. Each fragment is alone in its cell on a clean face, where a film that grows is crowded and rough. Energies are electronic, with no zero-point energy unless they say so. The slab is Co48Si48, with its lowest 48 atoms held, in a cell of 1.17 nm² by 25 Å, with a dipole correction. Its k-mesh is 2×2 shifted for structures and 3×3 for energies, which are extrapolated from a Gaussian smearing of 0.2 eV. Each energy had a search for lower electronic states. rev-vdW-DF2's also tested for a magnet, and the other methods have spin only where it found one. Free molecules and solids were relaxed in rev-vdW-DF2 too, in cells and meshes of their own, and each method has one cutoff for them and the slab. Atoms count as bonded within 1.22 times the sum of their covalent radii plus 0.1 Å, and hollows of different stacking aren't told apart. Wavenumbers are with the slab held still, so by the reduced mass the stretch of a bond to one of its atoms is too low, by up to about half where that atom is much the lighter.", "search": "The learned potential PET-MAD relaxed 112 starts, which were made by docking it at random sites. It then tried 64 changes to the lowest. Another learned potential relaxed 144 more starts. DFT relaxed 2 of the proposed structures.", "known_errors": ["Against 9 binding energies of H, O and small molecules on Ru, Rh and Ir, derived from measurements, the mean absolute error was 0.33 eV (29% of the mean size) in rev-vdW-DF2, 0.49 (43%) in r²SCAN+rVV10, 0.33 (29%) in optB88-vdW and 0.29 (25%) in RPBE. In rev-vdW-DF2, all of them were too strong. RPBE's error is mostly that of NH₃ and two alkanes, which it binds too weakly or not at all. In rev-vdW-DF2, 7 differences between them of over 0.2 eV (0.61 on average) were 25% off, and 100% had the right sign. So rev-vdW-DF2 missed our pass mark (0.2 eV and 25%, with differences under 50% off and 85% right in sign). Trends between faces are barely tested. No measured case had a halogen, a precursor or a large ligand, or was on Mo or a compound.", "A random 75 early fragments were searched again, about three times as hard and from another seed. In rev-vdW-DF2 that found a state over 0.1 eV lower (3% of a mean formation energy) in 6 of them, by at most 0.8 eV. The larger ones among them had had about 50 to 65 starts on PET-MAD, where later ones have 112."], "formation_energy_eV": {"reaction": "3 CH4(g) + NH3(g) → CH2CNHCH* + 5.5 H2(g)", "rev-vdW-DF2": 3.36, "r²SCAN+rVV10": 3.74, "optB88-vdW": 3.37, "RPBE": 4.7, "range": "1.34 eV, 35% of their mean size (0.38 eV without RPBE)", "signs": "agree"}, "in_rev-vdW-DF2": {"bonded": "C to 1 Co (×2); C to 1 Co and 1 Si", "bonds_to_the_slab_Å": {"C1–Co(s)": [1.85], "C5–Si(s)": [1.86], "C5–Co(s)": [2.19], "C6–Co(s)": [2.1]}, "own_bonds_Å": {"C1–H2": 1.1, "C1–N3": 1.35, "N3–H4": 1.02, "N3–C5": 1.42, "C5–C6": 1.41, "C6–H7": 1.09, "C6–H8": 1.1}, "bader_charge_e": -0.88, "bader_charges_e": {"C1": 0.29, "H2": 0.04, "N3": -1.14, "H4": 0.39, "C5": -0.39, "C6": -0.13, "H7": 0.04, "H8": 0.02}, "work_function_eV": {"clean": 4.79, "with_it": 4.14}, "d_band_centre_of_the_bonded_atoms_when_clean_eV": -1.05, "largest_move_of_a_slab_atom_Å": 0.2, "wavenumbers_cm-1": "122 155 208 292 367 439 486 547 596 643 700 839 872 896 1098 1201 1288 1306 1426 1444 2963 2985 3073 3385", "poses_and_their_eV_above_it_on_the_structures_mesh": [["C to 1 Co (×2); C to 1 Co and 1 Si", 0.0], ["C to 1 Co (×2); C to 1 Co and 1 Si", 0.05]], "structure_Å": "C1 0.00 0.00 1.69; H2 0.89 0.02 2.34; N3 -0.99 0.77 2.19; H4 -0.84 1.29 3.06; C5 -2.27 0.81 1.60; C6 -3.32 1.60 2.10; H7 -4.33 1.18 2.12; H8 -3.11 2.31 2.91; Co(s) 0.06 -0.86 0.05; Si(s) -2.13 -0.07 -0.03; Co(s) -3.05 2.21 0.11"}, "run_times": ["a search for a fragment's poses with the learned potential PET-MAD (104 atoms): 851 s on 16 vCPUs (Intel Xeon).", "relaxations with a learned potential, and not DFT (104 atoms): 18 s on one shared H100.", "rev-vdW-DF2 relaxation of a slab, 3 runs (96 to 104 atoms): 26 to 149 s each on 16 vCPUs (AMD EPYC, Intel Xeon).", "rev-vdW-DF2 single point on a slab, with a search for lower electronic states, 3 runs (96 to 104 atoms): 18 to 1,581 s each on 16 vCPUs (AMD EPYC, Intel Xeon).", "r²SCAN+rVV10 single point on a slab, with a search for lower electronic states, 2 runs (96 to 104 atoms): 157 to 173 s each on 16 vCPUs (AMD EPYC).", "optB88-vdW single point on a slab, with a search for lower electronic states, 2 runs (96 to 104 atoms): 42 to 95 s each on 16 vCPUs (AMD EPYC, Intel Xeon).", "RPBE single point on a slab, with a search for lower electronic states, 2 runs (96 to 104 atoms): 36 to 49 s each on 16 vCPUs (AMD EPYC).", "rev-vdW-DF2 force constants of an adsorbate by finite differences in the DFT code, 2 runs (104 atoms): 375 to 482 s each on 16 vCPUs (AMD EPYC)."]}